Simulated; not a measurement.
{"formula": "Pr2Te4O11", "space_group": "C2/c", "property": "electric field gradients and quadrupole couplings", "method": {"name": "r²SCAN", "program": "our DFT code", "known_error": "In our tests on 74 crystals, 83 quadrupole couplings of various elements lay typically 10% from the measured ones, and within 25% four times in five, though small ones can be far off."}, "notes": ["The gradients are for atoms at rest. Vzz is the tensor's principal value of largest size. A coupling is the size of eQVzz/h, for the isotope's tabulated quadrupole moment Q (Stone, IAEA, INDC(NDS)-0833, 2021). A site's number counts its element's sites in the structure's order.", "Spin–orbit coupling is left out, which can move the gradients at and beside Te. In our tests it moved some heavy elements' by next to nothing, and Bi's in Bi₂Se₃ by over half.", "Any hyperfine field from the 4f moments of Pr is left out.", "The remaining notes are on the crystal's structure and ground state.", "Pr is calculated as trivalent, with its 4f electrons held in the core, so their moment and levels are left out. Its PAW file is pslibrary's, regenerated with an added f projector that was set by agreement with VASP.", "Pr's filled 4f level can really lie above the anions' bands, and narrow the gap greatly.", "The gap in r²SCAN is usually too narrow, unless a real 4f level lies inside it.", "The ground state's values with spin–orbit coupling are our DFT code's without it, plus the changes that VASP finds in r²SCAN, since our DFT code can't add it with our PAW files that hold 4f electrons in the core."], "values": {"sites": {"Pr": {"Vzz_1e21_V_per_m2": null}, "Te1": {"Vzz_1e21_V_per_m2": -50.5, "asymmetry": 0.55}, "Te2": {"Vzz_1e21_V_per_m2": -45.5, "asymmetry": 0.06}, "O1": {"Vzz_1e21_V_per_m2": 11.5, "asymmetry": 0.33, "Vzz_axis": "at 19° to its shortest bond (to Te)", "isotope": "17O", "quadrupole_coupling_size_MHz": 7.14, "highest_NQR_line_MHz": 2.1}, "O2": {"Vzz_1e21_V_per_m2": 11.0, "asymmetry": 0.1, "Vzz_axis": "towards a neighbouring Te", "isotope": "17O", "quadrupole_coupling_size_MHz": 6.82, "highest_NQR_line_MHz": 2.04}, "O3": {"Vzz_1e21_V_per_m2": 11.7, "asymmetry": 0.2, "Vzz_axis": "towards a neighbouring Te", "isotope": "17O", "quadrupole_coupling_size_MHz": 7.22, "highest_NQR_line_MHz": 2.15}, "O4": {"Vzz_1e21_V_per_m2": 11.9, "asymmetry": 0.09, "Vzz_axis": "towards a neighbouring Te", "isotope": "17O", "quadrupole_coupling_size_MHz": 7.35, "highest_NQR_line_MHz": 2.2}, "O5": {"Vzz_1e21_V_per_m2": 11.1, "asymmetry": 0.18, "Vzz_axis": "towards a neighbouring Te", "isotope": "17O", "quadrupole_coupling_size_MHz": 6.88, "highest_NQR_line_MHz": 2.05}, "O6": {"Vzz_1e21_V_per_m2": 10.4, "asymmetry": 0.54, "Vzz_axis": "towards a neighbouring Te", "isotope": "17O", "quadrupole_coupling_size_MHz": 6.46, "highest_NQR_line_MHz": 1.84}}}, "structure": {"cell": {"a": 12.756, "b": 5.283, "c": 16.475, "beta": 105.44}, "sites": [["Pr", "8f", 0.1178, 0.2449, 0.0375], ["Te", "8f", 0.1184, 0.2261, 0.7011], ["Te", "8f", 0.1319, 0.2205, 0.3727], ["O", "4e", 0, 0.6522, 0.25], ["O", "8f", 0.0255, 0.0953, 0.6008], ["O", "8f", 0.0734, 0.3765, 0.4531], ["O", "8f", 0.1456, 0.45, 0.1716], ["O", "8f", 0.2073, 0.0389, 0.9421], ["O", "8f", 0.2515, 0.4312, 0.3727]], "relaxed_in": "r²SCAN", "starting_structure": "a measured one from the Crystallography Open Database"}, "ground_state": {"method": "r²SCAN", "program": "our DFT code", "energy_above_hull_meV_per_atom": 0, "magnetic_order_without_4f_moments": "none"}, "notes_on_the_results": {"notes": ["In 10²¹ V/m², Vzz comes out as −5.73 (asymmetry 0.78) at Pr. That isn't given as a value, since the 4f electrons are frozen as a round shell, which leaves out their own gradient.", "By Löwdin's projections, O1's p orbital along the axis of Vzz holds 1.46 electrons, and the two across it 1.81 each on average; O3's p orbital along the axis of Vzz holds 1.46 electrons, and the two across it 1.79 each on average; O4's p orbital along the axis of Vzz holds 1.46 electrons, and the two across it 1.79 each on average. These counts move charge from anions to cations, so they compare only between sites with like neighbours, and to about 0.03 electron. In our tests such counts followed large changes of a gradient, but not always those of about 10%."]}, "run_times": {"this_property": ["Our DFT code, r²SCAN single point with electric field gradients (34 atoms, 98 k-points): 20 s on 16 vCPUs (AMD EPYC).", "Our DFT code, r²SCAN single point (34 atoms, 98 k-points): 36 s on 16 vCPUs (AMD EPYC).", "Together these used 15 vCPU-minutes."]}}